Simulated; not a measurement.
{"formula": "Ba2ZnB6O12", "space_group": "P-1", "property": "surface energy and band edges", "of": {"face": "(-1 1 3)", "termination": "O, with O at 0.29 Å and O at 0.49 Å beneath it as cut"}, "method": {"name": "r²SCAN on a slab, with HSE06 for the band edges that are marked so", "program": "dft", "known_error": "In our tests on ten faces, ionisation energies were on average 0.4 eV off in HSE06 and 0.8 in r²SCAN, and up to 1.1 and 1.7 too low (MgO), and seven faces' affinities 0.3 and 0.4 eV off on average, and up to 0.9 and 1.2; the surface energy is untested."}, "notes": ["The band edges are the crystal's own, and leave out the face's states in the gap.", "The cut parts a slightly buckled plane of atoms, and a face that ends in the whole plane can have very different values.", "The cut breaks 8.8 Ba–O (2.69 to 3.07 Å) and 1.3 Zn–O (1.90 Å) bonds per nm², for the two new faces together.", "The slab is bare and stoichiometric. A learned potential (PET-OMat) chose its cut and starting positions, from which r²SCAN relaxed it, with its middle held. A reconstruction may have been missed.", "The remaining notes are on the crystal's structure and ground state.", "The gap in r²SCAN is typically 20 to 30% too narrow, by our tests."], "structure": {"cell": {"a": 7.163, "b": 7.203, "c": 11.794, "alpha": 96.45, "beta": 94.33, "gamma": 119.74}, "sites": [["Ba", "2i", 0.1544, 0.3182, 0.4467], ["Ba", "2i", 0.2364, 0.4192, 0.7915], ["Zn", "2i", 0.3927, 0.8626, 0.086], ["B", "2i", 0.1226, 0.0488, 0.132], ["B", "2i", 0.1338, 0.8232, 0.8811], ["B", "2i", 0.2498, 0.4292, 0.1238], ["B", "2i", 0.2501, 0.9204, 0.3753], ["B", "2i", 0.3615, 0.8275, 0.6299], ["B", "2i", 0.4957, 0.2167, 0.6308], ["O", "2i", 0.0387, 0.3879, 0.1279], ["O", "2i", 0.0537, 0.8904, 0.3813], ["O", "2i", 0.0888, 0.9861, 0.8679], ["O", "2i", 0.1477, 0.8778, 0.1267], ["O", "2i", 0.1948, 0.6301, 0.6276], ["O", "2i", 0.2894, 0.2601, 0.1345], ["O", "2i", 0.2943, 0.7512, 0.3713], ["O", "2i", 0.3303, 0.0062, 0.6373], ["O", "2i", 0.3374, 0.86, 0.9054], ["O", "2i", 0.4127, 0.6174, 0.1072], ["O", "2i", 0.4266, 0.1296, 0.3756], ["O", "2i", 0.4612, 0.3799, 0.6265]], "relaxed_in": "r²SCAN", "starting_structure": "a measured one from the Crystallography Open Database", "slab": {"atoms": 252, "thickness_A": 19.5, "surface_cell": {"a": 7.21, "b": 22.19, "gamma": 86.7}}}, "values": {"surface_energy_J_per_m2": 0.45, "ionisation_energy_eV": 6.7, "electron_affinity_eV": 1.86, "ionisation_energy_hse06_eV": 7.54, "electron_affinity_hse06_eV": 1.51, "gap_at_face_eV": 3.91, "filled_surface_states_above_valence_top_eV": 0.76, "empty_surface_states_below_conduction_bottom_eV": 0.16, "tensile_surface_stress_averaged_over_directions_N_per_m": -0.1, "outer_atoms_move_out_from_slab_middle_A": {"O": -0.11}}, "ground_state": {"method": "r²SCAN", "program": "dft", "energy_above_hull_meV_per_atom": 11, "magnetic_order": "none"}, "run_times": {"this_property": ["The learned potential PET-OMat, first guess at the structure, which DFT may not use (42 atoms): 14 s on 4 vCPUs (Intel Xeon).", "The learned potential PET-OMat, screening and relaxations of candidate slabs, 4 runs: from 9 s (at most 128 atoms) to 19 min (at most 128 atoms, 13 faces) on 16 vCPUs (AMD EPYC), summing to 36 min.", "r²SCAN relaxation in a fixed cell, 5 runs (cell with vacuum): from 22 s (42 atoms, 9 k-points, 6 steps) to 2.7 min (252 atoms, 3 k-points, 7 steps) on 16 vCPUs (AMD EPYC), summing to 7.1 min.", "r²SCAN single point, 8 runs: from 10 s (42 atoms, 3×3×3 k-mesh) to 90 s (252 atoms, 3 k-points, cell with vacuum) on 16 vCPUs (AMD EPYC), summing to 4.8 min.", "r²SCAN single point (42 atoms, 4 k-points, cell with vacuum): 24 s on 4 vCPUs (AMD EPYC).", "r²SCAN single point with band energies, 3 runs: from 10 s (42 atoms, 18 k-points, bands at 1 k-point) to 4.7 min (252 atoms, 3 k-points, bands at 11 k-points, cell with vacuum) on 16 vCPUs (AMD EPYC), summing to 5.8 min.", "HSE06 single point with band energies (42 atoms, 18 k-points, bands at 2 k-points): 40 s on 32 vCPUs (AMD EPYC).", "HSE06 single point, 2 runs (cell with vacuum): 29 s (42 atoms, 4 k-points) and 3.9 min (168 atoms, 2 k-points) on 16 vCPUs (AMD EPYC).", "Together these used 16 vCPU-hours.", "These runs were for 3 cuts of its faces together."]}}